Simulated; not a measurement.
{"formula": "Hf2Fe2Ge2C", "space_group": "C2/m", "property": "electric field gradients and quadrupole couplings", "method": {"name": "r²SCAN", "program": "dft", "known_error": "In our tests on 74 crystals, none a known magnet or with a U, 83 quadrupole couplings lay typically 10% from the measured ones, but small ones can be far off, and in four salts with nearly degenerate d orbitals Fe's Mössbauer splittings were mostly 1.6 to 3 times too large."}, "notes": ["The gradients are for atoms at rest. Vzz is the tensor's principal value of largest size. A coupling is the size of eQVzz/h, for the isotope's tabulated quadrupole moment Q (Stone, IAEA, INDC(NDS)-0833, 2021).", "Spin–orbit coupling is left out, which can move the gradients at and beside Hf. In our tests it moved some heavy elements' by next to nothing, and Bi's in Bi₂Se₃ by over half.", "The gradients are those of the magnetic state, whose order, uneven filling of the orbitals or slight distortion can give a site a gradient or an asymmetry that the structure's symmetry forbids. Where it makes a site's atoms differ, the largest is given. An NQR line leaves out the hyperfine field of that order, which would split it.", "The remaining notes are on the crystal's structure and ground state.", "r²SCAN puts the magnetic metals Cr, Fe and Co too low in energy beside many of their compounds, so one that has been made can seem unstable, most of all where that element is among its competing phases.", "r²SCAN can give a metal moments that are too large, or that the real one lacks, and can choose the wrong order."], "caution": "Some of these results are doubtful; see the notes after them.", "values": {"sites": {"Hf": {"Vzz_1e21_V_per_m2": 11.2, "asymmetry": 0.55, "isotope": "177Hf", "quadrupole_coupling_size_MHz": 909, "highest_NQR_line_MHz": 189}, "Fe": {"Vzz_1e21_V_per_m2": -5.24, "asymmetry": 0.69}, "Ge": {"Vzz_1e21_V_per_m2": 7.69, "asymmetry": 0.11, "Vzz_axis": "at 58° to its shortest bond (to Fe)", "isotope": "73Ge", "quadrupole_coupling_size_MHz": 36.5, "highest_NQR_line_MHz": 6.07}, "C": {"Vzz_1e21_V_per_m2": -1.2, "asymmetry": 0.23}}}, "structure": {"cell": {"a": 10.242, "b": 3.561, "c": 6.592, "beta": 122.92}, "sites": [["Hf", "4i", 0.4408, 0, 0.724], ["Fe", "4i", 0.2057, 0, 0.0826], ["Ge", "4i", 0.1437, 0, 0.6548], ["C", "2a", 0, 0, 0]], "relaxed_in": "r²SCAN", "starting_structure": "a calculated one from the Alexandria database"}, "ground_state": {"method": "r²SCAN", "program": "dft", "energy_above_hull_meV_per_atom": 129, "magnetic_order": "antiferromagnetic"}, "notes_on_the_results": {"notes": ["By Löwdin's projections, Ge's p orbital along the axis of Vzz holds 0.96 electrons, and the two across it 1.13 each on average. These counts move charge from anions to cations, so they compare only between sites with like neighbours, and to about 0.03 electron. In our tests an imbalance of under 0.2 electron followed the gradient poorly.", "At Hf, Fe and C, a coarser mesh of k-points may change the gradient by up to a quarter, or by 0.04 × 10²¹ V/m² where it is small."]}, "run_times": {"this_property": ["r²SCAN single point with electric field gradients, 2 runs (14 atoms, spin-polarised): 78 s (420 k-points) and 2.8 min (960 k-points) on 16 vCPUs (AMD EPYC).", "r²SCAN single point (14 atoms, 420 k-points, spin-polarised): 88 s on 16 vCPUs (AMD EPYC).", "Together these used 89 vCPU-minutes."]}}